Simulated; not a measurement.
{"material": "amorphous Si₇₀Ti₂₁Al₉ oxide", "nominal_atomic_percent": {"Al": 3.05, "O": 66.16, "Si": 23.69, "Ti": 7.11}, "how_its_cells_were_made": "The learned potential PET-MAD-S 1.6 cooled 6 melts of about 100 atoms (starting temperature 3700 to 4500 K) at 80 to 98 K/ps, with its pressure corrected to DFT's, to 45% of their starting temperature, and then to 300 K in a few ps. VASP, in r²SCAN+rVV10 without spin, then relaxed each glass's atoms and volume at 0 K. Springs kept the hot anions from pairing. So fast a quench leaves more disorder than a real glass has, and the composition may really crystallise or unmix.", "cell": "Number 6 of 6. One cell's values scatter about the glass's.", "atoms_in_the_cell": {"Al": 2, "O": 65, "Si": 24, "Ti": 7}, "structure": {"method": "A learned potential's quench, last relaxed in r²SCAN+rVV10 by our DFT code.", "cubic_cell_side_angstrom": 11.031, "positions_angstrom": {"Al": [[2.75, 9.71, 9.93], [0.61, 7.3, 10.35]], "O": [[7.97, 0.14, 5.34], [0.25, 10.92, 6.56], [9.37, 1.68, 2.29], [9.64, 2.01, 10.52], [10.92, 3.81, 0.89], [11.0, 6.66, 0.83], [2.92, 10.83, 0.29], [8.28, 7.26, 10.16], [2.78, 3.21, 0.88], [10.44, 8.82, 2.0], [4.15, 8.28, 7.01], [6.93, 2.5, 9.39], [9.91, 10.69, 8.73], [6.44, 4.86, 0.7], [5.43, 0.44, 4.94], [2.94, 2.44, 3.44], [4.32, 9.29, 9.37], [8.76, 1.73, 7.35], [7.06, 0.07, 8.89], [0.03, 0.44, 4.01], [5.74, 6.6, 2.67], [10.93, 0.22, 0.77], [10.48, 8.75, 10.57], [0.16, 6.53, 8.9], [6.45, 7.98, 8.33], [6.91, 5.48, 8.79], [4.26, 6.67, 9.09], [3.79, 10.37, 2.72], [1.86, 1.59, 5.61], [3.84, 8.3, 4.33], [9.41, 2.32, 4.87], [4.13, 6.09, 0.68], [8.84, 6.89, 7.6], [8.55, 6.64, 1.96], [2.08, 10.11, 4.77], [8.12, 0.35, 0.46], [4.68, 4.16, 2.48], [5.24, 6.5, 5.47], [1.5, 10.16, 8.8], [6.88, 2.51, 5.63], [7.04, 10.99, 2.87], [10.41, 7.0, 3.81], [0.05, 6.01, 6.37], [8.72, 4.4, 10.47], [1.2, 5.37, 2.68], [0.42, 2.87, 3.24], [6.6, 9.0, 4.52], [7.93, 6.25, 4.48], [1.9, 8.41, 10.81], [9.67, 4.63, 3.1], [2.25, 2.79, 9.23], [1.87, 8.58, 2.57], [4.53, 1.6, 1.54], [10.86, 8.56, 7.36], [4.55, 4.15, 9.95], [4.21, 2.82, 5.61], [11.0, 3.91, 9.28], [2.18, 5.35, 10.11], [5.34, 1.39, 7.42], [4.69, 1.23, 9.87], [2.52, 6.62, 5.8], [7.74, 8.99, 1.22], [1.98, 4.76, 7.62], [5.59, 10.42, 0.78], [1.88, 4.19, 5.18]], "Si": [[5.43, 1.8, 5.86], [0.09, 4.23, 2.45], [9.1, 6.12, 3.37], [3.74, 2.9, 2.15], [2.7, 2.81, 4.99], [9.55, 1.02, 0.84], [0.17, 10.04, 7.92], [6.74, 10.61, 4.42], [5.95, 1.27, 8.89], [4.84, 8.08, 8.48], [1.56, 5.4, 6.21], [3.8, 5.62, 10.2], [3.91, 7.41, 5.7], [10.47, 7.0, 7.54], [7.09, 10.43, 1.35], [4.18, 0.0, 1.3], [1.52, 4.26, 9.05], [8.27, 1.68, 5.8], [1.07, 0.23, 5.24], [5.28, 5.44, 1.65], [10.3, 1.81, 3.62], [10.1, 3.63, 10.57], [7.65, 6.95, 8.71], [2.88, 9.36, 3.59]], "Ti": [[9.05, 7.85, 0.69], [0.52, 9.54, 0.84], [0.61, 7.14, 2.51], [6.39, 7.18, 4.25], [8.67, 0.91, 8.94], [6.96, 4.27, 10.09], [3.58, 2.59, 10.37]]}}, "density": {"method": "The volume that VASP's r²SCAN+rVV10 gave after the learned potential's quench.", "known_error": "It was 4% from the measured density (root mean square) in 45 oxide glasses and dense films.", "g_per_cm3": 2.6}, "thermal_conductivity": {"method": "Calculated by the harmonic theory of Allen and Feldman, in r²SCAN+rVV10 without spin, by our plane-wave PAW DFT code. That relaxed the cell's atoms again at its volume, to 0.003 eV/Å, and found its force constants by perturbation theory, at 500 eV and Γ. They were interpolated to 4×4×4 wavevectors, with the long-ranged forces of the Born charges. A mode's diffusivity sums its couplings to the others by the heat flux, and we gave that sum's delta function a Gaussian's standard deviation of 1.5 meV, which is four spacings of the lower half of the modes. The modes have Bose–Einstein statistics, and the structure is frozen at every temperature. Anharmonicity, the long free paths of sound waves, any electrons' heat and a film's interfaces are left out.", "known_error": "It usually reads low, and it failed its check on films. For about 55 bulk oxide glasses at room temperature, it gave a median 0.8 of the measured value, and 0.65 to 1.1 for eight in ten. About a quarter of those were measured as diffusivities, which we multiplied by our own heat capacities. For 19 oxide and nitride films the median was 0.8 too, but that range was 0.5 to 1.6, and it predicted the changes between one laboratory's films no better than assuming none. In–Zn and In–Ga–Zn oxides read 0.45 to 0.75, and no oxide of Hf or Zr could be checked. Other temperatures are nearly unchecked, and the cold values can be much lower still, as Si₃N₄'s was at 100 K.", "at_300_k_w_per_m_k": 0.924, "along_x_y_and_z_at_300_k_w_per_m_k": [0.99, 0.881, 0.9], "by_temperature_w_per_m_k": {"100 K": 0.468, "150 K": 0.645, "200 K": 0.768, "250 K": 0.857, "300 K": 0.924, "400 K": 1.02, "500 K": 1.07, "600 K": 1.11}}, "dielectric_response": {"method": "Perturbation theory in r²SCAN+rVV10 by our DFT code, on a shifted 2×2×2 mesh, with the ions' part from the harmonic modes at Γ. One soft mode can dominate that part in a cell.", "known_error": "These weren't themselves checked against measurements. In 356 oxide cells both constants were a median 2% above those of a method in VASP, whose static constant erred by about 25% against measured oxides. That one was 1.6 to 1.8 times too high for five of nine films with much La or Zr, and only 0.4 to 0.6 of the four highest measured constants, those of Nb₂O₅, SrTa₂O₆, LaLuO₃ and a bismuth borate.", "electronic_dielectric_constant": 2.62, "static_dielectric_constant": 5.86, "mean_born_charges_e": {"Al": 2.62, "O": -1.75, "Si": 3.45, "Ti": 3.69}}, "run_times": ["r²SCAN+rVV10 relaxation, perturbation theory with a field and Allen–Feldman sums in our DFT code (98 atoms): 479 s on 16 vCPUs (AMD EPYC)."]}